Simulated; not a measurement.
{"formula": "Ba3Mn2O8", "space_group": "R-3m", "property": "phonon spectrum", "method": {"name": "harmonic phonons by finite displacements in r²SCAN+U", "program": "The DFT code for the forces and phonopy 4.13 for the interpolation, with our own scripts for the force constants and sums", "known_error": "In our tests of r²SCAN on magnetic insulators, mostly with a U, the highest optical frequency at Γ, without any longitudinal shift, was typically 1% from the measured one and at worst 35% (17 crystals), and the entropy, which lacks the spins' part, up to 22% too low (4)."}, "notes": ["The force constants are from frozen waves at 4 distinct wavevectors, on a superlattice that is at least 11 Å across.", "The LO–TO splitting is from Born charges and ε∞ found by perturbation theory with PBEsol+U, on the crystal as relaxed in PBEsol+U, with a U of 3.9 eV on Mn, so the longitudinal modes and the highest frequency are less sure than the rest.", "The optical frequencies at Γ are without the shift of the longitudinal modes.", "The sums over the modes are given whether or not the crystal survives to each temperature, and leave out anharmonicity, thermal expansion and the spins' part.", "An instability between the calculated wavevectors could be missed, as could a weak one to a uniform strain.", "The Debye temperature is that of a Debye spectrum with the same mean frequency, and can lie far from the usual one, which rests on the sound waves.", "The dispersion's lines are in the reciprocal axes of the conventional cell, and run from Γ up to the wave that doubles the primitive cell. A point with * is interpolated, which is least sure for the lowest branches, and can make a real mode imaginary. At ζ = 0 the longitudinal modes have their shift for that direction.", "Wavevectors q are in the reciprocal axes of the conventional cell.", "The remaining notes are on the crystal's structure and ground state.", "In our tests on oxides, the gap in r²SCAN with a U missed measured ones by 0.5 eV on average, and was about as often too wide as too narrow.", "r²SCAN+U can choose the wrong magnetic order, or give one to a crystal that really has none."], "values": {"has_imaginary_modes": false, "highest_frequency_cm-1": 894, "optical_frequencies_at_gamma_cm-1": [42, 42, 102, 102, 102, 104, 104, 122, 131, 131, 132, 140, 156, 168, 168, 170, 176, 176, 313, 313, 314, 314, 334, 338, 338, 339, 339, 401, 756, 756, 763, 763, 791, 808, 825, 840], "highest_longitudinal_frequency_at_gamma_cm-1": 889, "frequencies_at_zone_boundary_cm-1": {"q = (0, 0, 3/2)": [27, 27, 59, 59, 61, 61, 95, 112, 112, 115, 121, 122, 133, 133, 140, 170, 170, 171, 171, 175, 199, 315, 315, 319, 319, 333, 333, 341, 341, 382, 393, 753, 753, 765, 765, 815, 817, 823, 894], "q = (1/2, 0, 1/2)": [44, 56, 72, 73, 79, 83, 95, 104, 113, 118, 122, 138, 148, 151, 161, 166, 170, 181, 193, 203, 206, 299, 306, 311, 332, 333, 338, 341, 352, 373, 379, 751, 763, 781, 782, 799, 819, 826, 852], "q = (0, 1/2, 1)": [46, 58, 64, 70, 75, 90, 94, 102, 115, 129, 131, 136, 143, 150, 155, 165, 173, 187, 187, 197, 214, 303, 315, 318, 319, 333, 335, 344, 355, 360, 378, 754, 760, 778, 790, 810, 818, 835, 839]}, "dispersion_cm-1": {"(ζ, 0, 0)": {"ζ = 0": [0, 0, 0, 42, 59, 102, 102, 102, 104, 122, 131, 131, 132, 138, 140, 156, 168, 170, 176, 176, 215, 313, 313, 314, 329, 334, 338, 339, 339, 340, 401, 756, 756, 763, 791, 808, 825, 836, 840], "ζ = 3/4*": [39, 54, 59, 62, 72, 88, 99, 105, 109, 112, 127, 130, 144, 150, 155, 159, 169, 171, 180, 188, 204, 308, 313, 317, 327, 334, 335, 340, 346, 369, 385, 752, 764, 766, 786, 804, 817, 824, 868], "ζ = 3/2": [46, 58, 64, 70, 75, 90, 94, 102, 115, 129, 131, 136, 143, 150, 155, 165, 173, 187, 187, 197, 214, 303, 315, 318, 319, 333, 335, 344, 355, 360, 378, 754, 760, 778, 790, 810, 818, 835, 839]}, "(ζ, ζ, 0)": {"ζ = 0": [0, 0, 0, 42, 59, 102, 102, 102, 104, 122, 131, 131, 132, 138, 140, 156, 168, 170, 176, 176, 215, 313, 313, 314, 329, 334, 338, 339, 339, 340, 401, 756, 756, 763, 791, 808, 825, 836, 840], "ζ = 1/3*": [44, 51, 69, 78, 78, 91, 101, 103, 119, 120, 128, 134, 144, 146, 166, 171, 183, 183, 192, 199, 202, 307, 310, 313, 331, 333, 338, 339, 349, 370, 375, 755, 757, 785, 789, 808, 821, 827, 836], "ζ = 1/2": [46, 58, 64, 70, 75, 90, 94, 102, 115, 129, 131, 136, 143, 150, 155, 165, 173, 187, 187, 197, 214, 303, 315, 318, 319, 333, 335, 344, 355, 360, 378, 754, 760, 778, 790, 810, 818, 835, 839]}, "(0, 0, ζ)": {"ζ = 0": [0, 0, 0, 42, 42, 102, 102, 102, 104, 104, 122, 131, 131, 136, 140, 168, 168, 170, 176, 176, 213, 313, 313, 314, 314, 338, 338, 339, 339, 366, 401, 756, 756, 763, 763, 808, 819, 825, 889], "ζ = 3/4*": [30, 30, 36, 36, 60, 86, 86, 107, 110, 110, 122, 132, 132, 134, 140, 169, 169, 172, 174, 174, 207, 314, 314, 316, 316, 336, 336, 340, 340, 372, 398, 754, 754, 764, 764, 810, 821, 824, 892], "ζ = 3/2": [27, 27, 59, 59, 61, 61, 95, 112, 112, 115, 121, 122, 133, 133, 140, 170, 170, 171, 171, 175, 199, 315, 315, 319, 319, 333, 333, 341, 341, 382, 393, 753, 753, 765, 765, 815, 817, 823, 894]}}, "density_of_states": {"bin_width_cm-1": 50, "percent_of_modes": [4, 13, 18, 16, 3, 0, 20, 5, 0, 0, 0, 0, 0, 0, 0, 11, 8, 1]}, "mean_frequency_cm-1": 317, "mean_frequency_by_element_cm-1": {"Ba": 95, "Mn": 367, "O": 388}, "debye_temperature_of_the_mean_frequency_K": 608, "widest_gap_cm-1": 350, "branch_groups": [{"branches": 21, "range_cm-1": [0, 215], "kinetic_energy_percent": {"O": 44, "Ba": 43, "Mn": 14}}, {"branches": 10, "range_cm-1": [299, 401], "kinetic_energy_percent": {"O": 85, "Mn": 14}}, {"branches": 8, "range_cm-1": [751, 894], "kinetic_energy_percent": {"O": 79, "Mn": 21}}], "zero_point_energy_meV_per_atom": 59.0, "vibrational_free_energy_meV_per_atom": {"50 K": 58, "100 K": 55, "200 K": 41, "298 K": 18, "600 K": -90, "1000 K": -289}, "vibrational_entropy_J_per_K_mol_atoms": {"50 K": 3.1, "100 K": 9.0, "200 K": 18.9, "298 K": 26.2, "600 K": 41.4, "1000 K": 53.6}, "isochoric_heat_capacity_J_per_K_mol_atoms": {"50 K": 5.7, "100 K": 11.4, "200 K": 17.0, "298 K": 19.8, "600 K": 23.2, "1000 K": 24.3}, "isochoric_specific_heat_at_298_K_J_per_g_K": 0.397, "mean_on_site_force_constant_N_per_m": {"Ba": 90, "Mn": 682, "O": 206}, "rms_displacement_along_one_axis_at_298_K_Å": {"Ba": 0.102, "Mn": 0.079, "O": 0.123}, "rms_displacement_along_one_axis_at_0_K_Å": {"Ba": 0.04, "Mn": 0.039, "O": 0.067}, "rms_displacement_by_axis_at_298_K_Å": {"Ba": {"c": 0.083, "perpendicular to c": 0.111}, "Mn": {"c": 0.078, "perpendicular to c": 0.08}, "O": {"c": 0.107, "perpendicular to c": 0.13}}}, "structure": {"cell": {"a": 5.718, "c": 21.442}, "sites": [["Ba", "3a", 0, 0, 0], ["Ba", "6c", 0, 0, 0.2069], ["Mn", "6c", 0, 0, 0.4071], ["O", "6c", 0, 0, 0.329], ["O", "18h", 0.1608, 0.8392, 0.5657]], "relaxed_in": "r²SCAN+U (U = 1.7 eV on Mn)", "starting_structure": "a measured one from the Crystallography Open Database"}, "ground_state": {"method": "r²SCAN+U", "program": "dft", "energy_above_hull_meV_per_atom": 0, "magnetic_order": "antiferromagnetic"}, "notes_on_the_results": {"notes": ["The zone's boundary is listed only where a wave doubles the cell. The softest mode there has 61% of its kinetic energy on Ba and 38% on O, and moves the atoms mostly perpendicular to c. O moves furthest.", "The forces are those of its calculated antiferromagnetic order at 0 K."]}, "run_times": {"this_property": ["r²SCAN+U single point (13 atoms, 128 k-points, spin-polarised): 36 s on 4 vCPUs (AMD EPYC).", "r²SCAN+U single point, 44 runs (spin-polarised): from 19 s (13 atoms, 128 k-points) to 81 s (26 atoms, 64 k-points) on 16 vCPUs (AMD EPYC), summing to 29 min.", "PBEsol+U single point, 5 runs (13 atoms, spin-polarised): from 6 s (36 k-points, light settings) to 60 s (196 k-points) on 4 vCPUs, summing to 1.9 min.", "PBEsol+U search for the lowest filling of the orbitals, 2 runs (13 atoms, 16 k-points, spin-polarised, light settings): 5 s each on 4 vCPUs.", "PBEsol+U relaxation (13 atoms, 4×4×4 k-mesh, spin-polarised, 6 steps): 24 s on 4 vCPUs (Intel Xeon 6975P-C).", "PBEsol+U single point with band energies, 3 runs (13 atoms, 196 k-points, spin-polarised): from 34 s (bands at 22 k-points) to 45 s (bands at 52 k-points) on 4 vCPUs (Intel Xeon Platinum 8488C), summing to 1.9 min.", "PBEsol+U DFPT permittivity and Born charges with their ground state (13 atoms, 108 k-points, 144-point k-mesh for the field's response in a reduced basis, 600-point k-mesh for the sum of the electric susceptibility, spin-polarised): 5.1 min on 4 vCPUs (AMD EPYC 9R45).", "phonopy, phonon spectrum and thermal properties from given force constants (13 atoms): 4 s on 4 vCPUs (AMD EPYC).", "phonopy, phonon density of states from given force constants (13 atoms): 2 s on 4 vCPUs (AMD EPYC).", "phonopy, phonon dispersion from given force constants (13 atoms): 1 s on 4 vCPUs (AMD EPYC).", "Together these used 8.3 vCPU-hours."]}}